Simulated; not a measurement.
{"formula": "Cu2CdGeSeS3", "space_group": "Cm", "property": "Seebeck coefficient against doping and temperature", "of": {"carriers": "electrons"}, "method": {"name": "Boltzmann equation at a constant relaxation time, on HSE06's bands with spin–orbit coupling, as our own script fitted them to its levels and r²SCAN's", "program": "The DFT code and BoltzTraP2 26.3.1", "known_error": "In our tests on 16 doped crystals with gaps under 1 eV in r²SCAN, it missed 66 measured coefficients by 20 μV/K in the median, and nine in ten by under 70."}, "notes": ["BoltzTraP2 interpolated the bands from 532 k-points that symmetry leaves distinct, and misses further points near the edges by about 3 meV.", "Each mass is that of one parabolic band with as many electrons and the same conductivity or Seebeck coefficient.", "The values without an axis are for grains of all orientations side by side. In so low a symmetry the axes are the conductivity's principal ones, which are found anew at each doping and temperature.", "While one sign of carrier conducts, the coefficient depends on how the relaxation time changes with energy, and not on its length. The second set of values has scattering in proportion to the density of states, which in doped crystals missed measurements by more, nearly always falling short, and sometimes had the wrong sign.", "Doping only moves the Fermi level in the static crystal's bands, which is crude at 10²¹ per cm³. Phonon drag and polarons are left out, and whether the crystal can be so doped or so heated isn't calculated.", "The remaining notes are on the crystal's structure and ground state.", "r²SCAN puts Cu's and Ag's filled d levels too high, so such a compound's gap is typically 0.6 to 1.1 eV too narrow, and can close."], "caution": "Some of these results are doubtful; see the notes after them.", "values": {"net_doping_per_cm3": [1e+18, 1e+19, 1e+20, 1e+21], "seebeck_coefficient_microvolt_per_K": {"300 K": [-261, -100, -28, null], "600 K": [-354, -172, -62, null], "900 K": [-416, -227, -101, null]}, "seebeck_coefficient_with_scattering_by_density_of_states_microvolt_per_K": {"300 K": [-210, -60, -4, null], "600 K": [-295, -117, -6, null], "900 K": [-347, -160, -17, null]}, "seebeck_coefficient_by_axis_microvolt_per_K": {"best conducting": {"300 K": [-260, -99, -28, null], "600 K": [-352, -170, -60, null], "900 K": [-414, -225, -96, null]}, "second": {"300 K": [-262, -100, -29, null], "600 K": [-355, -173, -64, null], "900 K": [-418, -230, -106, null]}, "third": {"300 K": [-262, -100, -27, null], "600 K": [-354, -172, -62, null], "900 K": [-415, -227, -102, null]}}, "conductivity_over_relaxation_time_1e18_per_ohm_m_s": {"300 K": [0.16, 1.5, 11, null], "600 K": [0.15, 1.4, 10, null], "900 K": [0.13, 1.3, 9.6, null]}, "conductivity_over_relaxation_time_by_axis_1e18_per_ohm_m_s": {"best conducting": {"300 K": [0.18, 1.6, 11, null], "600 K": [0.16, 1.5, 11, null], "900 K": [0.14, 1.4, 10, null]}, "second": {"300 K": [0.16, 1.5, 11, null], "600 K": [0.14, 1.4, 10, null], "900 K": [0.13, 1.3, 9.7, null]}, "third": {"300 K": [0.16, 1.5, 10, null], "600 K": [0.14, 1.4, 9.8, null], "900 K": [0.13, 1.2, 9.2, null]}}, "undoped_seebeck_coefficient_microvolt_per_K": {"900 K": -462}, "undoped_seebeck_coefficient_with_scattering_by_density_of_states_microvolt_per_K": {"900 K": -765}, "undoped_seebeck_coefficient_by_axis_microvolt_per_K": {"best conducting": {"900 K": -479}, "second": {"900 K": -398}, "third": {"900 K": -512}}, "undoped_conductivity_over_relaxation_time_1e18_per_ohm_m_s": {"900 K": 0.0011}, "undoped_conductivity_over_relaxation_time_by_axis_1e18_per_ohm_m_s": {"best conducting": {"900 K": 0.0012}, "second": {"900 K": 0.0011}, "third": {"900 K": 0.001}}, "undoped_carriers_of_each_sign_per_cm3": {"900 K": 6600000000000000.0}, "fermi_level_above_the_conduction_band_bottom_eV": {"300 K": [-0.01, 0.09, 0.38, null], "600 K": [-0.08, 0.07, 0.36, null], "900 K": [-0.18, 0.02, 0.33, null]}, "conductivity_mass_in_electron_masses": {"300 K": [0.17, 0.19, 0.27, null], "600 K": [0.19, 0.2, 0.28, null], "900 K": [0.21, 0.22, 0.29, null]}, "seebeck_mass_in_electron_masses": {"300 K": [0.16, 0.17, 0.2, null], "600 K": [0.17, 0.17, 0.23, null], "900 K": [0.18, 0.19, 0.26, null]}, "highest_power_factor_over_relaxation_time_1e10_W_per_m_K2_s": {"300 K": 1.6, "600 K": 6.7, "900 K": 15}, "doping_at_that_power_factor_per_cm3": {"300 K": 6e+18, "600 K": 2e+20, "900 K": 3e+20}, "seebeck_coefficient_at_that_power_factor_microvolt_per_K": {"300 K": -133, "600 K": -61, "900 K": -88}, "with_a_coefficient_of_at_least_100_microvolt_per_K": {"highest_power_factor_over_relaxation_time_1e10_W_per_m_K2_s": {"600 K": 4.3, "900 K": 9.8}, "doping_at_that_power_factor_per_cm3": {"600 K": 2e+19, "900 K": 1e+20}, "seebeck_coefficient_at_that_power_factor_microvolt_per_K": {"600 K": -134, "900 K": -101}}, "gap_of_these_bands_eV": 1.4}, "structure": {"cell": {"a": 7.872, "b": 7.862, "c": 6.581, "beta": 126.17}, "sites": [["Cu", "4b", 0, 0.2353, 0], ["Cd", "2a", 0.4909, 0, 0.4775], ["Ge", "2a", 0.9838, 0, 0.4829], ["Se", "2a", 0.3571, 0, 0.762], ["S", "2a", 0.8914, 0, 0.7488], ["S", "4b", 0.3561, 0.2743, 0.2184]], "relaxed_in": "r²SCAN", "starting_structure": "a calculated one from the Open Quantum Materials Database"}, "ground_state": {"method": "r²SCAN", "program": "dft", "energy_above_hull_meV_per_atom": 14, "magnetic_order": "none"}, "notes_on_the_results": {"notes": ["The bands are r²SCAN's, corrected by a fit to HSE06's own levels at 54 k-points. Near the edges the fit misses a point that is left out of it by about 7 meV, on average.", "The bands have a gap of 1.40 eV, against a gap of 0.61 eV in r²SCAN with spin–orbit coupling.", "Within 0.3 eV of their bottom, the conduction bands have minima at Γ (one valley).", "The undoped values hang on the gap, and the coefficient above all on the assumption that electrons and holes have the same relaxation time. At 900 K they hold only for a perfect crystal, since a real one's defects can outnumber so few carriers. At 900 K the coefficient can be tens of μV/K off, since the sums count no state over 18 kT from the Fermi level. At 300 and 600 K the gap is too wide for the sums to give them.", "A null Seebeck coefficient at one doping is where the Fermi level would lie over 0.5 eV beyond the gap, which wasn't calculated.", "The highest power factor is sought among the dopings of 10¹⁷ to 10²¹ per cm³ that give the coefficient the carriers' own sign, and leave the Fermi level within 0.5 eV of the gap. At 600 and 900 K it is still rising at one of those limits. At 600 and 900 K its coefficient is under 100 μV/K in size, so the carriers' own conduction of heat would leave a poor thermoelectric."]}, "run_times": {"this_property": ["r²SCAN+SOC single point with band energies, 9 runs (8 atoms, 120 k-points): from 16 s (bands at 4 k-points) to 46 s (bands at 131 k-points) on 16 vCPUs (AMD EPYC), summing to 4.8 min.", "Gaussian-process model of a hybrid's correction to the bands, 4 runs: 3 to 5 s each on 4 vCPUs (AMD EPYC), summing to 15 s.", "HSE06+SOC single point with band energies, 3 runs (8 atoms, 3×3×3 k-mesh, light settings): from 2.0 min (bands at 13 k-points) to 3.0 min (bands at 18 k-points) on 16 vCPUs (AMD EPYC), summing to 7.1 min.", "BoltzTraP2, band interpolation and Boltzmann transport (8 atoms, 10 bands, 532 irreducible k-points): 32 s on 4 vCPUs (AMD EPYC).", "BoltzTraP2, band interpolation and search for valleys (8 atoms, 10 bands, 532 irreducible k-points): 30 s on 4 vCPUs (AMD EPYC).", "Together these used 3.2 vCPU-hours."]}}